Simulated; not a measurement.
{"formula": "Cd2Sn2SbP3", "space_group": "C2", "property": "electric field gradients and quadrupole couplings", "method": {"name": "r²SCAN+rVV10", "program": "dft", "known_error": "In our tests on 74 crystals, 83 quadrupole couplings of various elements lay typically 10% from the measured ones, and within 25% four times in five, though small ones can be far off."}, "notes": ["The gradients are for atoms at rest. Vzz is the tensor's principal value of largest size. A coupling is the size of eQVzz/h, for the isotope's tabulated quadrupole moment Q (Stone, IAEA, INDC(NDS)-0833, 2021). A site's number counts its element's sites in the structure's order.", "Spin–orbit coupling is left out, which can move the gradients at and beside Sn and Sb. In our tests it moved some heavy elements' by next to nothing, and Bi's in Bi₂Se₃ by over half.", "The remaining notes are on the crystal's structure and ground state.", "The ground state's two gaps alone don't show whether spin–orbit coupling has inverted the bands."], "caution": "Some of these results are doubtful; see the notes after them.", "values": {"sites": {"Cd": {"Vzz_1e21_V_per_m2": 4.36, "asymmetry": 0.16}, "Sn": {"Vzz_1e21_V_per_m2": -1.97, "asymmetry": 0.67}, "Sb": {"Vzz_1e21_V_per_m2": -26.6, "asymmetry": 0.65, "Vzz_axis": "at 87° to its shortest bond (to Sn)", "isotope": "121Sb", "quadrupole_coupling_size_MHz": 349, "highest_NQR_line_MHz": 97.9}, "P1": {"Vzz_1e21_V_per_m2": 5.64, "asymmetry": 0.98}, "P2": {"Vzz_1e21_V_per_m2": -6.34, "asymmetry": 0.68}}}, "structure": {"cell": {"a": 13.273, "b": 6.029, "c": 6.097, "beta": 116.65}, "sites": [["Cd", "4c", 0.1358, 0, 0.8632], ["Sn", "4c", 0.1286, 0.5332, 0.3909], ["Sb", "2a", 0, 0.2603, 0], ["P", "2b", 0, 0.7672, 0.5], ["P", "4c", 0.2505, 0.2739, 0.7393]], "relaxed_in": "r²SCAN+rVV10", "starting_structure": "a calculated one from the Open Quantum Materials Database"}, "ground_state": {"method": "r²SCAN+rVV10", "program": "dft", "energy_above_hull_meV_per_atom": 25, "magnetic_order": "none"}, "notes_on_the_results": {"notes": ["By Löwdin's projections, Sb's p orbital along the axis of Vzz holds 1.60 electrons, and the two across it 1.15 each on average. These counts move charge from anions to cations, so they compare only between sites with like neighbours, and to about 0.03 electron. In our tests such counts followed large changes of a gradient, but not always those of about 10%.", "Where the asymmetry is near 1, Vzz's sign and axis say little.", "The remaining notes are on the crystal's structure and ground state.", "In r²SCAN+rVV10, a gap as narrow as this crystal's is often half the real one, or less."]}, "run_times": {"this_property": ["r²SCAN+rVV10 single point with electric field gradients (8 atoms, 200 k-points): 25 s on 4 vCPUs (AMD EPYC).", "r²SCAN+rVV10 single point (8 atoms, 200 k-points): 36 s on 4 vCPUs (AMD EPYC).", "Together these used 4.1 vCPU-minutes."]}}